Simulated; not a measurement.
{"formula": "EuB6", "space_group": "Pm-3m", "property": "relaxed structure and ground state", "method": {"name": "r²SCAN", "program": "ABINIT 10.8.3", "in_general": "The crystal is relaxed with density functional theory in ABINIT, a plane-wave PAW code, using r²SCAN, a meta-GGA functional, with spin. DFT starts from a learned potential's guess (PET-MAD or PET-OMat) where that lies near the starting structure, and from the starting structure too where the guess goes far. A few collinear magnetic orders are tried wherever a moment survives, and the relaxation keeps the starting symmetry unless such an order lowers it. All this is at 0 K, for perfectly ordered crystals, without zero-point energy, spin–orbit coupling, a Hubbard U or long-range dispersion forces. ABINIT's PAW files are the JTH set, which was made with PBE.", "caveats": ["r²SCAN puts Eu's filled 4f levels too high, which narrows the gap of a compound of divalent Eu or closes it, and its volume can be 5% too small. It also binds trivalent Eu too weakly, by about 0.6 eV for each Eu atom beyond its usual error, in our test against measurement."]}, "notes": ["r²SCAN puts Eu's filled 4f levels too high, which narrows the gap of a compound of divalent Eu or closes it, and its volume can be 5% too small. It also binds trivalent Eu too weakly, by about 0.6 eV for each Eu atom beyond its usual error, in our test against measurement."], "caution": "Some of these results are doubtful; see the notes after them.", "values": {"volume_Å3_per_atom": 10.22, "density_g_per_cm3": 5.03, "band_gap_eV": 0.0, "magnetic_order": "ferromagnetic", "net_spin_moment_μB_per_formula_unit": 6.83, "largest_atomic_spin_moment_μB": 6.68}, "structure": {"cell": {"a": 4.151}, "sites": [["Eu", "1a", 0, 0, 0], ["B", "6f", 0.2011, 0.5, 0.5]], "relaxed_in": "r²SCAN", "starting_structure": "a measured one from the Crystallography Open Database", "before_relaxation": {"space_group": "Pm-3m", "cell": {"a": 4.19}, "sites": [["Eu", "1a", 0, 0, 0], ["B", "6f", 0.2043, 0.5, 0.5]]}}, "measured": ["Measured at an unlisted temperature: a = 4.190 Å (Tarascon et al., Solid State Communications, 1981; COD 1008905). The relaxed volume is 2.8% smaller. In the measured cell, the relaxed fractional coordinates put every atom within 0.02 Å of its measured place."], "notes_on_the_results": {"notes": ["Relaxed EuB₆: space group Pm-3m, 7 atoms in the primitive cell, 10.22 Å³ per atom, 5.03 g/cm³", "Neighbours: Eu has 24 B at 3.05 Å. B has 5 B (1 at 1.67 and 4 at 1.75 Å) and 4 Eu at 3.05 Å.", "Magnetism: undecided, since the lowest states are too close to rank with confidence. One has opposed spins and no net moment, and the results here are for another, which is ferromagnetic, with a net moment of 6.83 μB per formula unit (μ₀M = 1.113 T). The moments within atomic spheres, whose radii are about 0.4 of each atom's shortest bond and so grow with it, are Eu 6.68 μB.", "No state is clearly lower than this one, of those found from four collinear starts. On the structure relaxed from parallel spins, rougher runs with fewer k-points give the states these energies in meV per Eu, by the share of Eu–Eu pairs that are opposed: parallel, 0; 1/3 at 4.15 Å, +0.3; 2/3 at 4.15 Å, +1.9; all at 4.15 Å, +9.8. With the full k-points, and relaxed only where that promised a gain, the best other state lies 3.3 meV per Eu lower. That is within these runs' error, and here parallel spins are shown.", "Band gap (r²SCAN): none, so it is a metal. The density of states at the Fermi level, averaged over about 0.1 eV, is 0.34 per eV per atom. Its spin polarisation is 87%, in favour of the majority spin."]}, "run_times": {"this_calculation": ["ABINIT, r²SCAN single point, 9 runs (spin-polarised): from 60 s (7 atoms, 5×5×5 k-mesh, light settings) to 8.3 min (14 atoms, 432 k-points) on 16 vCPUs, summing to 36 min.", "The learned potential PET-OMat, finite-difference Hessian to precondition DFT's relaxation (7 atoms): 10 s on 4 vCPUs (AMD EPYC).", "ABINIT, r²SCAN relaxation (7 atoms, 7×7×7 k-mesh, spin-polarised, 3 steps): 5.0 min on 16 vCPUs (AMD EPYC).", "ABINIT, r²SCAN single point with band energies (7 atoms, 864 k-points, bands at 78 k-points, spin-polarised): 2.7 min on 16 vCPUs (AMD EPYC).", "Together these used 12 vCPU-hours."]}}